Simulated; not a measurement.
{"formula": "In3SiF7", "space_group": "Cm", "property": "second-order optical susceptibility", "method": {"name": "r²SCAN perturbation theory to third order, for the electrons at low frequency with the ions held, on the structure from r²SCAN+rVV10", "program": "The DFT code, with our own scripts for the figures over directions", "known_error": "In our tests on 17 crystals with gaps over 1.5 eV in r²SCAN, a main entry was typically 15% from the one measured with infrared light and at worst 3 times it, in NaNO₂, and small entries were far rougher."}, "notes": ["The response has local fields but no excitons, and keeps r²SCAN's own gap, which is about 2.3 eV on its k-mesh, though a mesh can miss the band edges.", "d is half of χ⁽²⁾, in Voigt's notation with x along a, y along b and z normal to both. Symmetry, and Kleinman's at low frequency, gives the entries that aren't listed, and all change sign in the inverted crystal.", "A powder's d is Kurtz and Perry's root mean square over orientations, which ignores phase matching. The largest d is a size, without its sign.", "Miller's ratio is the powder's d over the cube of the mean linear susceptibility.", "The remaining notes are on the crystal's structure and ground state.", "The gap of a halide in r²SCAN+rVV10 is typically 25 to 35% too narrow, by our tests."], "caution": "Some of these results are doubtful; see the notes after them.", "structure": {"cell": {"a": 7.763, "b": 7.684, "c": 6.874, "beta": 116.73}, "sites": [["In", "2a", 0, 0, 0], ["In", "4b", 0.0281, 0.2422, 0.5516], ["Si", "2a", 0.5291, 0, 0.1073], ["F", "2a", 0.0543, 0, 0.3566], ["F", "2a", 0.3946, 0, 0.2496], ["F", "2a", 0.6687, 0, 0.9796], ["F", "4b", 0.1719, 0.3427, 0.2835], ["F", "4b", 0.3864, 0.1563, 0.9444]], "relaxed_in": "r²SCAN+rVV10", "starting_structure": "a calculated one from the Alexandria database"}, "values": {"powder_d_pm_per_V": 8.17, "largest_d_with_pump_and_harmonic_polarised_alike_pm_per_V": 13.3, "light_polarised_for_that_d": "at θ = 31° from z and φ = 180° from x", "d_pm_per_V": {"d33": 10.6, "d11": -6.67, "d32": 4.47, "d13": -3.2, "d12": -3.06, "d31": 3.04}, "refractive_indices_for_light_polarised": {"at θ = 42° from z and φ = 0° from x": 1.87, "along b": 1.989, "at θ = 48° from z and φ = 180° from x": 2.03}, "miller_ratio_pm_per_V": 0.35}, "ground_state": {"method": "r²SCAN+rVV10", "program": "dft", "energy_above_hull_meV_per_atom": 32, "magnetic_order": "none"}, "notes_on_the_results": {"notes": ["A vibration at Γ is imaginary, at 56i cm⁻¹, so in r²SCAN+rVV10 the crystal would distort, unless zero-point motion or heat holds it. The values are for the structure as it stands."]}, "run_times": {"this_property": ["r²SCAN DFPT Raman tensors and χ⁽²⁾ with their ground state (11 atoms, 100 k-points, further k-points of its own for the field's response): 5.1 min on 16 vCPUs (Intel Xeon)."]}}